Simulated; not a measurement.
{"formula": "Fr2NaEuF6", "space_group": "Fm-3m", "property": "orbital make-up of the electronic states", "method": {"name": "r²SCAN, with Löwdin's projections of the states", "program": "our DFT code", "known_error": "In our tests on 61 crystals, our DFT code and VASP agreed within 0.05 eV on a centre and 1 point on a share nine times in ten, but another choice of orbitals often changes a share by 10 to 60% of itself, and typically moves a centre by 0.1 eV, or by 0.3 for an early metal's d and 0.7 for a metal's p."}, "notes": ["Our DFT code projects the states on free atoms' orbitals, made orthogonal by Löwdin's method, and our own script averages over energy, so counts and shares are approximate.", "A shell's centre is the mean energy of the middle 80% of its filled states, over all its element's atoms, and its marks are the means around their 10% and 90% points. Its count includes its share of the bonds, so a formally empty shell has one too.", "What a shell has below the lowest energy that is counted, as in the 2s bands of N, O and F, is left out, so its count can be short.", "Energies are from the valence-band top, and states are counted down to −12 eV. A shell may have gaps between its marks, so its centre is a mean and needn't be a level. Weight in a distant band can pull a mark far out, and the centre too.", "The shares of the highest filled and the lowest empty state are means over any states that are degenerate with them. Those within 0.3 eV can differ, since a flatter band nearby can outweigh that state.", "The rest of the states lies in shells that aren't named, such as most elements' outer s, or in no orbital, as between the atoms. Most metals' empty p shells aren't projected on, so their neighbours' counts and shares take in part of that weight.", "The d shell of Eu is wide enough to take in part of the neighbours' states, so its weight in the filled states can be too high.", "These states are calculated without spin–orbit coupling, which would split Eu 4f.", "The remaining notes are on the crystal's structure and ground state.", "Nearly all the compounds of Fr from which the hull is built are copies of like elements' compounds, so a missing competing phase is likelier than usual.", "r²SCAN puts Eu's filled 4f levels too high, which narrows the gap of a compound of divalent Eu or closes it, and its volume can be 5% too small. It also binds trivalent Eu too weakly, by about 0.6 eV for each Eu atom beyond its usual error, in our test against measurement.", "Beside the open 4f shell of trivalent Ce, Eu or Yb, the gap in r²SCAN usually opens at the 4f levels, and was 4 to 8 times too narrow in our tests on five oxides.", "With spin–orbit coupling a gap in r²SCAN is usually too narrow, so it needn't be nearer the real one than the gap without.", "r²SCAN can choose the wrong magnetic order, or give one to a crystal that really has none."], "caution": "The crystal's structure or ground state is in some doubt; see the notes after the results.", "structure": {"cell": {"a": 9.207}, "sites": [["Fr", "8c", 0.25, 0.25, 0.25], ["Na", "4a", 0, 0, 0], ["Eu", "4b", 0.5, 0.5, 0.5], ["F", "24e", 0.257, 0, 0]], "relaxed_in": "r²SCAN", "starting_structure": "a guess, made by putting other elements into another crystal's structure, with its cell estimated from like compounds, by learned potentials and a fit to DFT's volumes"}, "values": {"filled_shells": {"Eu 5d": {"electrons_per_atom": 1.1, "centre_eV": -3.33, "lower_mark_eV": -5.3, "upper_mark_eV": -2.3}, "Eu 4f": {"electrons_per_atom": 6.1, "centre_eV": -0.62, "lower_mark_eV": -2.1, "upper_mark_eV": 0.0}, "F 2p": {"electrons_per_atom": 5.7, "centre_eV": -2.34, "lower_mark_eV": -3.4, "upper_mark_eV": -1.8}}, "shares_within_0.3_eV_of_the_valence_band_top_percent": {"Eu 4f": 87, "F 2p": 11, "the rest": 1}, "shares_within_0.3_eV_of_the_conduction_band_bottom_percent": {"Eu 4f": 91, "F 2p": 8, "the rest": 1}, "shares_of_the_highest_filled_state_percent": {"Eu 4f": 86, "F 2p": 13, "the rest": 1}, "shares_of_the_lowest_empty_state_percent": {"Eu 4f": 93, "F 2p": 6, "the rest": 1}, "other_spins_edge_below_the_valence_band_top_eV": 1.72, "other_spins_edge_above_the_conduction_band_bottom_eV": 3.75, "top_and_bottom_have_opposite_spins": false}, "ground_state": {"method": "r²SCAN", "program": "our DFT code", "energy_above_hull_meV_per_atom": 0, "magnetic_order": "ferromagnetic", "kind_of_order_is_decided_in_this_method": false}, "notes_on_the_results": {"notes": ["The remaining notes are on the crystal's structure and ground state.", "Its Eu has a moment of about 6 μB, which marks it as trivalent, or nearly so. The real trivalent ion has no moment in its ground state, since its orbital moment, which is left out here, cancels its spin. r²SCAN also puts its one empty majority-spin 4f level at or just above the Fermi level, which closes any real gap or makes it far too narrow.", "The magnetic order is undecided, since the lowest states are too close to rank with confidence.", "A distortion to a lower symmetry strains the crystal by up to 0.5% and shifts atoms by up to 0.02 Å, which is averaged out in the structure that is given."]}, "run_times": {"this_property": ["Our DFT code, r²SCAN single point with density of states (10 atoms, 6×6×6 k-mesh, 11×11×11 k-mesh for the density of states, spin-polarised): 45 s on 16 vCPUs (Intel Xeon)."]}}